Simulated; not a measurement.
{"formula": "La3YAg2", "space_group": "Pmc2_1", "property": "electric field gradients and quadrupole couplings", "method": {"name": "r²SCAN", "program": "dft", "known_error": "In our tests on 74 crystals, 83 quadrupole couplings of various elements lay typically 10% from the measured ones, and within 25% four times in five, though small ones can be far off."}, "notes": ["The gradients are for atoms at rest. Vzz is the tensor's principal value of largest size. A coupling is the size of eQVzz/h, for the isotope's tabulated quadrupole moment Q (Stone, IAEA, INDC(NDS)-0833, 2021). A site's number counts its element's sites in the structure's order."], "caution": "Some of these results are doubtful; see the notes after them.", "values": {"sites": {"La1": {"Vzz_1e21_V_per_m2": -2.56, "asymmetry": 0.92, "Vzz_axis": "along a", "isotope": "139La", "quadrupole_coupling_size_MHz": 12.8, "highest_NQR_line_MHz": 2.48}, "La2": {"Vzz_1e21_V_per_m2": 4.65, "asymmetry": 0.94, "Vzz_axis": "at 62° to its shortest bond (to Ag)", "isotope": "139La", "quadrupole_coupling_size_MHz": 23.2, "highest_NQR_line_MHz": 4.5}, "La3": {"Vzz_1e21_V_per_m2": -7.74, "asymmetry": 0.94, "Vzz_axis": "at 69° to its shortest bond (to Ag)", "isotope": "139La", "quadrupole_coupling_size_MHz": 38.6, "highest_NQR_line_MHz": 7.47}, "Y": {"Vzz_1e21_V_per_m2": -2.64, "asymmetry": 0.58}, "Ag1": {"Vzz_1e21_V_per_m2": -7.44, "asymmetry": 0.95}, "Ag2": {"Vzz_1e21_V_per_m2": -2.25, "asymmetry": 0.96}}}, "structure": {"cell": {"a": 5.294, "b": 9.543, "c": 7.166}, "sites": [["La", "2a", 0, 0.0716, 0], ["La", "2a", 0, 0.3366, 0.3417], ["La", "2b", 0.5, 0.1653, 0.6578], ["Y", "2b", 0.5, 0.4366, 0.0067], ["Ag", "2a", 0, 0.3534, 0.7746], ["Ag", "2b", 0.5, 0.1617, 0.228]], "relaxed_in": "r²SCAN", "starting_structure": "a calculated one from the Alexandria database"}, "ground_state": {"method": "r²SCAN", "program": "dft", "energy_above_hull_meV_per_atom": 19, "magnetic_order": "none"}, "notes_on_the_results": {"notes": ["At Y, Ag1 and Ag2, a coarser mesh of k-points may change the gradient by up to a quarter, or by 0.04 × 10²¹ V/m² where it is small.", "Where the asymmetry is near 1, Vzz's sign and axis say little."]}, "run_times": {"this_property": ["r²SCAN single point with electric field gradients, 2 runs (12 atoms): 22 s (240 k-points) and 34 s (540 k-points) on 16 vCPUs (AMD EPYC)."]}}